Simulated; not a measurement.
{"formula": "LuMg2MnH8", "space_group": "P-3m1", "property": "refractive index and optical absorption", "method": {"name": "r²SCAN by independent particles, moved to HSE06's gap, without excitons, local fields, phonons or spin–orbit coupling", "program": "dft", "known_error": "In our tests on 54 crystals with direct gaps over 1.2 eV, it missed the refractive index measured below the gap by 3% on average, while Abbe numbers were about a quarter too high, and absorption near the edge was often only half the measured."}, "notes": ["The onsets share the error of HSE06's gap. In our tests on eight compounds of Cr, Fe, Co or Ni without moments, HSE06's gap was always wider than the measured one, by 0.5 to 2.3 eV, about as much as it lay above plain r²SCAN's.", "The remaining notes are on the crystal's structure and ground state.", "The gap in r²SCAN is typically 20 to 30% too narrow, by our tests."], "caution": "Some of these results are doubtful; see the notes after them.", "values": {"refractive_index_at_long_wavelengths": 2.36, "electronic_permittivity": 5.59, "refractive_index_at_589_nm": 2.49, "refractive_index_at_589_nm_by_polarisation": {"across c": 2.45, "along c": 2.58}, "birefringence_at_long_wavelengths": 0.113, "birefringence_at_589_nm": 0.13, "abbe_number": null, "onset_of_direct_absorption_at_1_per_μm_eV": 3.08, "onset_above_band_gap_eV": 0.61, "onset_of_direct_absorption_at_10_per_μm_eV": 3.57, "direct_absorption_at_589_nm_per_μm": 0, "efficiency_of_an_ideal_solar_cell_0.5_μm_thick_by_direct_absorption_percent": 3.1}, "structure": {"cell": {"a": 4.459, "c": 5.712}, "sites": [["Lu", "1a", 0, 0, 0], ["Mg", "2d", "1/3", "2/3", 0.3755], ["Mn", "1b", 0, 0, 0.5], ["H", "2d", "1/3", "2/3", 0.0362], ["H", "6i", 0.1648, 0.8352, 0.6724]], "relaxed_in": "r²SCAN", "starting_structure": "a calculated one from the Alexandria database"}, "ground_state": {"method": "r²SCAN", "program": "dft", "energy_above_hull_meV_per_atom": 37, "magnetic_order": "none"}, "notes_on_the_results": {"notes": ["Every transition is moved up by 1.03 eV, which makes the least direct gap 3.01 eV, as in HSE06. The band gap in HSE06 is 2.47 eV, and without phonons nothing is absorbed between the two.", "The transition across r²SCAN's least direct gap, at A, is weak: its Kane energy 2|p|²/m is 0.42 eV, as a mean over polarisations (0.63 across c and 0.00 along c). That is summed over the 2 transitions within about 0.03 eV of the lowest. The first transition at that point whose mean Kane energy is 1 eV or more lies 0.10 eV higher.", "The polarisations' onsets lie close together: their spread, from where one reaches 1 per μm to where all do, is 0.01 eV.", "Up to 10 eV, the mean ε₂, smoothed by 0.1 eV, has peaks of 5.6 at 4.4 eV and 8.3 at 7.7 eV.", "The mean index rises by 0.1165 from 656 to 486 nm, for an Abbe number of 12.8, which doesn't count, since with phonons the crystal would absorb some of that light across its indirect gap.", "Sunlight (AM1.5G) offers 6.6 mA/cm² above the band gap of 2.47 eV, of which a film 500 nm thick on a mirror, with no reflection at its front, absorbs 1.6 by direct transitions. With only the radiative loss of a perfect absorber with that gap, a film's efficiency would be 3.1%. With so indirect a gap a real film also absorbs with a phonon's help, as silicon does, and could be far more efficient.", "Spin–orbit coupling, which is left out, narrows the band gap by 0.08 eV, and may move the onsets by as much."]}, "run_times": {"this_property": ["HSE06 single point with band energies (12 atoms, 144 k-points, bands at 2 k-points): 16 s on 16 vCPUs (Intel Xeon).", "r²SCAN single point with independent-particle optics (12 atoms, 240 k-points, 71 bands, k·p interpolation between the k-points): 30 s on 4 vCPUs (Intel Xeon).", "r²SCAN single point with independent-particle optics (12 atoms, 240 k-points, 1 k-point for the optics, 26 empty bands): 11 s on 4 vCPUs (Intel Xeon).", "Together these used 7.0 vCPU-minutes."]}}